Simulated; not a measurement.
{"formula": "C12H14O7", "space_group": "P2_1", "property": "Bader charges", "method": {"name": "r²SCAN+rVV10, with Bader's analysis of the density", "program": "our DFT code", "known_error": "In our tests on over 100 crystals, our DFT code's and VASP's mean charges of an element differed by 0.01 e in the median, and by about 0.3 e at most, in perchlorates, where our DFT code's match a calculation with all the electrons."}, "notes": ["Sites are numbered by element in the order of the structure's list, and are given only where an element's atoms differ by 0.05 e or more.", "A Bader charge is not an oxidation state: in a salt it's usually smaller, and in an alloy it also counts how the atoms share the space.", "Our own script averages the atoms' charges, and gives any maximum of the density on a bond between two like atoms of a non-metal or metalloid to those atoms.", "The remaining notes are on the crystal's structure and ground state.", "In a crystal of molecules, the gap in r²SCAN+rVV10 was typically 35 to 45% narrower than by G₀W₀ in our tests."], "values": {"mean_charges_e": {"C": 0.6, "H": 0.07, "O": -1.16}, "charges_of_unlike_sites_e": {"C1": 1.04, "C2": 0.02, "C3": 0.0, "C4": 0.41, "C5": 1.7, "C6": 0.03, "C7": 0.01, "C8": 0.39, "C9": 0.46, "C10": 1.03, "C11": 0.44, "C12": 1.64, "H1": 0.12, "H2": 0.06, "H3": 0.09, "H4": 0.06, "H5": 0.07, "H6": 0.05, "H7": 0.04, "H8": 0.06, "H9": 0.06, "H10": 0.09, "H11": 0.04, "H12": 0.1, "H13": 0.08, "H14": 0.06, "O1": -1.16, "O2": -1.15, "O3": -1.08, "O4": -1.23, "O5": -1.14, "O6": -1.13, "O7": -1.23}, "mean_basin_volumes_Å3": {"C": 7.5, "H": 6.2, "O": 14.8}}, "structure": {"cell": {"a": 6.542, "b": 10.175, "c": 8.481, "beta": 89.8}, "sites": [["C", "2a", 0.0028, 0, 0.4715], ["C", "2a", 0.0245, 0.4809, 0.8549], ["C", "2a", 0.0949, 0.3729, 0.5898], ["C", "2a", 0.1067, 0.0629, 0.2132], ["C", "2a", 0.1213, 0.9843, 0.6281], ["C", "2a", 0.1343, 0.3757, 0.767], ["C", "2a", 0.2371, 0.1603, 0.1308], ["C", "2a", 0.2644, 0.8348, 0.8087], ["C", "2a", 0.3105, 0.3765, 0.5157], ["C", "2a", 0.3235, 0.5108, 0.434], ["C", "2a", 0.3304, 0.6099, 0.1849], ["C", "2a", 0.3647, 0.3829, 0.7845], ["H", "2a", 0.0085, 0.2866, 0.5554], ["H", "2a", 0.044, 0.4859, 0.9813], ["H", "2a", 0.0933, 0.2799, 0.8168], ["H", "2a", 0.1979, 0.2612, 0.1637], ["H", "2a", 0.1936, 0.8832, 0.9094], ["H", "2a", 0.2241, 0.1481, 0.0037], ["H", "2a", 0.2239, 0.688, 0.218], ["H", "2a", 0.2604, 0.7286, 0.8223], ["H", "2a", 0.3137, 0.5844, 0.0613], ["H", "2a", 0.3447, 0.2954, 0.4362], ["H", "2a", 0.3969, 0.1443, 0.1628], ["H", "2a", 0.4199, 0.8711, 0.7952], ["H", "2a", 0.4672, 0.5627, 0.4562], ["H", "2a", 0.4869, 0.6419, 0.2063], ["O", "2a", 0.1433, 0.0636, 0.3734], ["O", "2a", 0.1486, 0.8598, 0.6667], ["O", "2a", 0.1656, 0.5872, 0.504], ["O", "2a", 0.1838, 0.0778, 0.7018], ["O", "2a", 0.2908, 0.4925, 0.2731], ["O", "2a", 0.4565, 0.3739, 0.6419], ["O", "2a", 0.4615, 0.3919, 0.9043]], "relaxed_in": "r²SCAN+rVV10", "starting_structure": "a measured one from the Crystallography Open Database"}, "ground_state": {"method": "r²SCAN+rVV10", "program": "our DFT code", "energy_above_hull_meV_per_atom": 261, "magnetic_order": "none"}, "notes_on_the_results": {"notes": ["The remaining notes are on the crystal's structure and ground state.", "Its volume ends 6% smaller than in the measured structure from which it began. The calculation leaves out thermal and zero-point expansion."]}, "run_times": {"this_property": ["Our DFT code, r²SCAN+rVV10 single point with Bader charges (66 atoms, 72 k-points): 41 s on 16 vCPUs (AMD EPYC)."]}}